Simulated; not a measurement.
{"material": "amorphous Al₀.₅Si₀.₅N₁.₁₇ on monolayer MoTe₂", "family": "amorphous insulators on monolayer channels", "design": {"channel": "MoTe2", "host": "Al", "guest": "Si", "share": 0.5, "nitrogen": 1}, "what": "one periodic stack of amorphous Al₀.₅Si₀.₅N₁.₁₇ and monolayer MoTe₂, with two interfaces", "formula": "Al43Mo12H8N103Si43Te24", "method": "A stack is periodic, with one perfect trigonal prismatic sheet of 12 formula units between the two faces of a film of the insulator. The film was melted and quenched alone by the learned potential PET-MAD, with every mass set to 25 u, and four hydrogens on each face, which extra anions balance (two H₂O in an oxide). Restraints kept it within 21 Å, the anions apart, and each hydrogen on an anion near its face. That potential, with D3's dispersion, laid the sheet on the film and set the stack's height. Then r²SCAN+rVV10 relaxed its atoms for up to about eight steps at Γ, and r²SCAN at one other k-point lined up the sheet and the film's middle by the potentials at their atoms. The insulator's edges are medians over 5 cells of the glass alone, which PET-MAD quenched and r²SCAN relaxed. They are from PBE0 with 1/ε∞ of exact exchange, in one snapshot of PET-MAD's zero-point and 300 K vibrations. The sheet is cut from the 2H crystal, as r²SCAN+rVV10 relaxes that. Its edges are the free sheet's in HSE06, each moved as spin–orbit coupling moves r²SCAN's. The code is our DFT code, but for the crystal, the spin–orbit shifts and the glass's ε∞, which are VASP's. VASP is version 6.6.1, in our patched build r9 for the channel, and its unpatched build for the permittivity. Stacks and cells of the glass are tested by their structures, with limits of our own, and those that fail are left out of the means. A stack fails if its film flew apart in the melt, if its film is polarised, if it holds a molecule of N₂, or if it partly crystallised. A cell of the glass fails for either of the last two reasons, and also counts as partly crystallised if neighbouring cations' bond-order vectors q₆ overlap by over 0.5 on average. One with a bond between two anions is also run in r²SCAN on 2×2×2 k-points, and fails unless it has a gap of at least 0.5 eV there. Any that fail several tests are counted under only one. The method's own check against measurements was made without these tests. A film counts as polarised if its ions' formal charges, such as −2 for O, add up to a dipole of over 15 e Å, or if its potential varies by over 1 eV with depth. That potential is r²SCAN's at the atoms, less the bulk glass's, averaged over each of six layers 3 Å deep, and without the part that the two surfaces share in the median of this design's films.", "check_against_measurements": {"summary": "This method failed its check, against 20 barriers for holes by photoemission on MoS₂ and WS₂ of one or more layers. A change of insulator was 1.31 eV off (root mean square), where 0.5 was allowed and predicting no change gives 1.28. The values were 1.0 eV off, and the worst, one each of TiO₂ and ZnO, 2.5 eV. Three changes of channel on silica were 0.95 eV off, against 0.57. Six conduction edges by internal photoemission were from 0.4 eV too low to 1.4 eV too high. These figures are from before hydrogen was tethered to the anions in the melt. The channel's gap, which the barrier for electrons subtracts, is unchecked, as are the density, the permittivity and the bonds.", "properties": {}}, "caveats": ["A stack has a gap if r²SCAN gives it over 0.3 eV at its one k-point. The others are averaged in, and the mean is unsound if they are the majority.", "By our own rule, a cell is partly crystallised if its cations' strongest Bragg peak is over half a perfect crystal's. Glassy ones have 0.15 to 0.4 of it, and some lie between.", "The hybrid's gaps of these glasses can miss those of real films by about 2 eV either way. Silica's is 9.9 eV against a measured 8.9 (Afanas'ev and Stesmans, 2000).", "The quick quench leaves defects in some films, such as molecules of water, or silicon with under four anions."], "caution": "Some of these results are doubtful; see the notes after them.", "this_stack": {"electron_barrier_ev": 1.121, "hole_barrier_ev": 1.769, "r2scan_gap_at_one_k_point_ev": 1.395}, "mean_of_all_stacks": {"electron_barrier_ev": 1.534, "hole_barrier_ev": 1.356, "percent_with_a_gap": 75.0}, "stacks_in_the_mean": "8 of 16", "partly_crystallised": false, "strongest_bragg_peak_of_the_cations": 0.196, "closest_pair_across_without_hydrogen": {"atoms": "Te–Al", "angstrom": 2.98}, "hydrogens_on_no_anion": 0, "oxygens_with_two_or_more_hydrogens": 0, "silicons_with_under_four_anions": 3, "quench_ps": 13.8, "structure_from_learned_potential": {"lattice_angstrom": [[12.271, 0.0, 0.0], [-6.135, 10.627, 0.0], [0.0, 0.0, 26.665]], "sites_fractional": [["Mo", 0.1945, 0.6771, 0.07], ["Te", 0.8632, 0.3444, 0.0023], ["Te", 0.8614, 0.3449, 0.1368], ["Mo", 0.3632, 0.0124, 0.0698], ["Te", 0.0292, 0.678, 0.0017], ["Te", 0.0279, 0.6777, 0.1371], ["Mo", 0.1961, 0.1791, 0.0707], ["Te", 0.8629, 0.843, 0.0006], ["Te", 0.8622, 0.8442, 0.1371], ["Mo", 0.3628, 0.5114, 0.0699], ["Te", 0.0305, 0.1786, 0.0027], ["Te", 0.0255, 0.1755, 0.1372], ["Mo", 0.526, 0.8418, 0.067], ["Te", 0.1943, 0.51, 0.0028], ["Te", 0.1949, 0.5094, 0.1373], ["Mo", 0.5303, 0.3448, 0.0701], ["Te", 0.1958, 0.0126, 0.003], ["Te", 0.1951, 0.0108, 0.1373], ["Mo", 0.6969, 0.6795, 0.069], ["Te", 0.3624, 0.3437, 0.0029], ["Te", 0.3667, 0.3476, 0.1377], ["Mo", 0.8633, 0.0094, 0.0685], ["Te", 0.5282, 0.6751, 0.001], ["Te", 0.5317, 0.6808, 0.1354], ["Mo", 0.6956, 0.1787, 0.0693], ["Te", 0.3584, 0.8441, 0.0014], ["Te", 0.3632, 0.8442, 0.1362], ["Mo", 0.8625, 0.5119, 0.0689], ["Te", 0.5295, 0.1789, 0.0017], ["Te", 0.53, 0.1778, 0.1378], ["Mo", 0.0284, 0.8442, 0.0695], ["Te", 0.6936, 0.5113, 0.0028], ["Te", 0.6978, 0.5132, 0.1368], ["Mo", 0.028, 0.3434, 0.0704], ["Te", 0.6963, 0.0124, 0.0019], ["Te", 0.6927, 0.0055, 0.1333], ["N", 0.7362, 0.7063, 0.301], ["N", 0.2845, 0.054, 0.6267], ["Al", 0.2445, 0.8782, 0.6135], ["Al", 0.8084, 0.6009, 0.4168], ["Al", 0.1673, 0.1514, 0.4196], ["Si", 0.9396, 0.2564, 0.534], ["Si", 0.0116, 0.7983, 0.6447], ["N", 0.2623, 0.3592, 0.2601], ["Al", 0.5969, 0.0311, 0.8389], ["N", 0.1426, 0.9943, 0.4019], ["Al", 0.5033, 0.2185, 0.8201], ["N", 0.4026, 0.6067, 0.2398], ["Si", 0.5208, 0.1582, 0.723], ["N", 0.9927, 0.9358, 0.647], ["Al", 0.4325, 0.4734, 0.2458], ["N", 0.5613, 0.8952, 0.6783], ["Si", 0.3961, 0.2102, 0.3274], ["Si", 0.6148, 0.5655, 0.3174], ["N", 0.7523, 0.9534, 0.5777], ["N", 0.0695, 0.0258, 0.54], ["N", 0.7897, 0.4037, 0.7044], ["N", 0.48, 0.5879, 0.334], ["N", 0.8906, 0.6452, 0.6584], ["Al", 0.1399, 0.0686, 0.6044], ["Si", 0.2085, 0.7177, 0.2914], ["N", 0.2394, 0.2544, 0.4714], ["N", 0.3355, 0.8788, 0.5579], ["N", 0.9647, 0.8247, 0.7557], ["N", 0.1948, 0.234, 0.5891], ["Al", 0.3974, 0.8508, 0.6927], ["Si", 0.3738, 0.6351, 0.7508], ["N", 0.9379, 0.1975, 0.5936], ["Si", 0.5467, 0.1278, 0.3551], ["N", 0.6816, 0.1357, 0.3297], ["Si", 0.508, 0.6628, 0.3946], ["Si", 0.3344, 0.484, 0.6833], ["Al", 0.8158, 0.7182, 0.7949], ["N", 0.791, 0.1573, 0.2261], ["Si", 0.4345, 0.169, 0.6071], ["Al", 0.8979, 0.9759, 0.5245], ["N", 0.7163, 0.7426, 0.653], ["N", 0.6265, 0.9549, 0.7792], ["Al", 0.6029, 0.0312, 0.4427], ["Al", 0.9577, 0.098, 0.3286], ["N", 0.2942, 0.7561, 0.6399], ["N", 0.3589, 0.3547, 0.6839], ["N", 0.0753, 0.9926, 0.8355], ["N", 0.0984, 0.3619, 0.5363], ["Si", 0.7257, 0.7705, 0.4579], ["Al", 0.1262, 0.2037, 0.5225], ["Si", 0.0744, 0.7219, 0.3694], ["N", 0.9491, 0.735, 0.3893], ["Al", 0.6456, 0.9781, 0.3508], ["Al", 0.3589, 0.4162, 0.4774], ["N", 0.1309, 0.5666, 0.2697], ["Si", 0.8906, 0.5665, 0.8003], ["N", 0.5582, 0.2948, 0.7585], ["N", 0.2617, 0.4738, 0.6262], ["Si", 0.2087, 0.1116, 0.802], ["Si", 0.3491, 0.4473, 0.3633], ["Al", 0.1827, 0.5788, 0.6317], ["N", 0.6274, 0.1927, 0.8477], ["N", 0.542, 0.2384, 0.3122], ["N", 0.5082, 0.3229, 0.4458], ["N", 0.0359, 0.1206, 0.2662], ["N", 0.8685, 0.917, 0.456], ["Si", 0.809, 0.6538, 0.5353], ["N", 0.9355, 0.3294, 0.4179], ["N", 0.9931, 0.6098, 0.748], ["Al", 0.672, 0.2208, 0.5536], ["Si", 0.6775, 0.4403, 0.7349], ["N", 0.4514, 0.5091, 0.4207], ["N", 0.0258, 0.1523, 0.3967], ["N", 0.6623, 0.1562, 0.7241], ["Al", 0.6651, 0.3887, 0.2915], ["Al", 0.8016, 0.2111, 0.3829], ["N", 0.1693, 0.841, 0.7926], ["Si", 0.1909, 0.2025, 0.2702], ["Al", 0.965, 0.8917, 0.3976], ["N", 0.6589, 0.5036, 0.3685], ["Si", 0.0407, 0.8746, 0.5374], ["N", 0.64, 0.9281, 0.8785], ["N", 0.3945, 0.0083, 0.7259], ["N", 0.429, 0.9208, 0.8346], ["N", 0.6278, 0.4868, 0.6822], ["Al", 0.1006, 0.3008, 0.6155], ["N", 0.575, 0.9855, 0.5107], ["N", 0.7088, 0.171, 0.6124], ["Si", 0.7461, 0.3374, 0.8624], ["N", 0.8332, 0.472, 0.4476], ["N", 0.4007, 0.7095, 0.4051], ["Si", 0.9402, 0.1641, 0.7182], ["Al", 0.4391, 0.1525, 0.434], ["N", 0.2148, 0.4423, 0.3788], ["N", 0.0215, 0.5619, 0.3684], ["Al", 0.2127, 0.9101, 0.4467], ["N", 0.523, 0.2273, 0.6644], ["N", 0.4718, 0.7024, 0.8041], ["N", 0.4629, 0.4847, 0.5365], ["Si", 0.3396, 0.7537, 0.5785], ["N", 0.5675, 0.4618, 0.2689], ["N", 0.0851, 0.8122, 0.5882], ["N", 0.7486, 0.5537, 0.7771], ["Al", 0.7011, 0.2551, 0.6643], ["N", 0.1094, 0.5513, 0.4643], ["Al", 0.0488, 0.313, 0.3794], ["N", 0.3552, 0.7728, 0.312], ["N", 0.1862, 0.622, 0.5617], ["N", 0.7525, 0.6491, 0.4743], ["N", 0.3385, 0.7548, 0.7478], ["Al", 0.2194, 0.9747, 0.3423], ["N", 0.6184, 0.1877, 0.4203], ["Si", 0.4932, 0.3586, 0.6646], ["N", 0.5033, 0.9607, 0.3834], ["Al", 0.4721, 0.7225, 0.2907], ["N", 0.6278, 0.8517, 0.3117], ["N", 0.7537, 0.0518, 0.4123], ["N", 0.8433, 0.4107, 0.8144], ["Si", 0.5174, 0.4162, 0.3999], ["Al", 0.9776, 0.4893, 0.3058], ["Al", 0.2158, 0.2513, 0.7259], ["Si", 0.7956, 0.0986, 0.6176], ["Si", 0.7378, 0.8216, 0.3371], ["Si", 0.0473, 0.8434, 0.821], ["Si", 0.8313, 0.447, 0.5149], ["N", 0.4976, 0.1342, 0.5598], ["Si", 0.4466, 0.8279, 0.7937], ["N", 0.8357, 0.3104, 0.5242], ["N", 0.6119, 0.7629, 0.4998], ["Al", 0.8079, 0.3059, 0.7581], ["Al", 0.8055, 0.24, 0.2848], ["N", 0.3851, 0.3289, 0.3592], ["Si", 0.7321, 0.6123, 0.645], ["Al", 0.2354, 0.5027, 0.2501], ["Si", 0.5787, 0.4375, 0.5551], ["Si", 0.1703, 0.5117, 0.5162], ["N", 0.6665, 0.3728, 0.5259], ["N", 0.8772, 0.8099, 0.5536], ["Si", 0.9339, 0.5391, 0.6907], ["N", 0.2569, 0.1241, 0.2953], ["Al", 0.34, 0.3823, 0.5928], ["Si", 0.891, 0.0682, 0.4369], ["Si", 0.3685, 0.818, 0.3764], ["N", 0.2279, 0.8078, 0.3982], ["Al", 0.0106, 0.9711, 0.7181], ["Si", 0.4381, 0.0013, 0.5241], ["N", 0.4727, 0.7434, 0.5687], ["Al", 0.2571, 0.0109, 0.6969], ["Si", 0.6647, 0.0109, 0.7169], ["N", 0.9467, 0.0556, 0.7532], ["Si", 0.0742, 0.7709, 0.7426], ["N", 0.6663, 0.7541, 0.3981], ["N", 0.7807, 0.829, 0.823], ["N", 0.1856, 0.0835, 0.7326], ["N", 0.8846, 0.9347, 0.3479], ["N", 0.2239, 0.2556, 0.7943], ["N", 0.3406, 0.1094, 0.8216], ["Al", 0.3289, 0.961, 0.8001], ["Si", 0.6099, 0.8773, 0.5401], ["Al", 0.5799, 0.7572, 0.668], ["Al", 0.0833, 0.6924, 0.5335], ["Al", 0.6628, 0.3369, 0.4529], ["N", 0.9319, 0.2412, 0.3256], ["N", 0.9101, 0.5899, 0.5404], ["Al", 0.9248, 0.9717, 0.8097], ["N", 0.3829, 0.0917, 0.3684], ["Al", 0.8292, 0.8671, 0.6136], ["N", 0.744, 0.4052, 0.9142], ["N", 0.1347, 0.7977, 0.3097], ["N", 0.4673, 0.331, 0.5991], ["N", 0.0425, 0.4912, 0.6712], ["N", 0.6959, 0.5694, 0.582], ["N", 0.1381, 0.8376, 0.6851], ["Al", 0.6374, 0.8265, 0.8196], ["Si", 0.4701, 0.635, 0.5239], ["N", 0.8179, 0.3991, 0.2844], ["N", 0.3698, 0.0174, 0.4724], ["N", 0.9347, 0.1345, 0.4969], ["N", 0.2389, 0.4847, 0.7336], ["N", 0.0856, 0.2664, 0.6871], ["Si", 0.9746, 0.4783, 0.4249], ["Si", 0.0787, 0.4006, 0.7146], ["N", 0.4568, 0.6238, 0.7], ["N", 0.8072, 0.0716, 0.6815], ["N", 0.9453, 0.2939, 0.7467], ["Al", 0.2531, 0.5736, 0.4273], ["N", 0.3206, 0.5524, 0.4929], ["N", 0.9332, 0.695, 0.8392], ["N", 0.0918, 0.818, 0.492], ["H", 0.7781, 0.0704, 0.2342], ["H", 0.0043, 0.1707, 0.2467], ["H", 0.8207, 0.711, 0.2977], ["H", 0.7067, 0.1379, 0.2113], ["H", 0.5739, 0.8831, 0.9054], ["H", 0.813, 0.4975, 0.9137], ["H", 0.2352, 0.3198, 0.8202], ["H", 0.7244, 0.9585, 0.8955]]}, "structure_after_r2scan": {"lattice_angstrom": [[12.271, 0.0, 0.0], [-6.135, 10.627, 0.0], [0.0, 0.0, 26.665]], "sites_fractional": [["Mo", 0.2243, 0.7172, 0.0684], ["Te", 0.8929, 0.367, 0.996], ["Te", 0.8924, 0.368, 0.1371], ["Mo", 0.4086, 0.0341, 0.0685], ["Te", 0.0602, 0.7018, 0.9965], ["Te", 0.0569, 0.7001, 0.1383], ["Mo", 0.227, 0.2186, 0.0685], ["Te", 0.894, 0.8669, 0.9952], ["Te", 0.8924, 0.8686, 0.1381], ["Mo", 0.4106, 0.5346, 0.0681], ["Te", 0.0626, 0.2032, 0.9965], ["Te", 0.0555, 0.1991, 0.1374], ["Mo", 0.5366, 0.845, 0.0649], ["Te", 0.227, 0.5358, 0.0071], ["Te", 0.2237, 0.5306, 0.1288], ["Mo", 0.5458, 0.3523, 0.0679], ["Te", 0.226, 0.035, 0.0071], ["Te", 0.224, 0.0332, 0.1294], ["Mo", 0.7274, 0.7207, 0.0666], ["Te", 0.3945, 0.3673, 0.9976], ["Te", 0.3976, 0.3705, 0.1383], ["Mo", 0.9113, 0.0334, 0.0658], ["Te", 0.5585, 0.6969, 0.9954], ["Te", 0.5623, 0.7044, 0.1374], ["Mo", 0.726, 0.2174, 0.0664], ["Te", 0.3876, 0.8684, 0.9964], ["Te", 0.3931, 0.8663, 0.1383], ["Mo", 0.9106, 0.535, 0.0665], ["Te", 0.5572, 0.1997, 0.9969], ["Te", 0.5619, 0.2011, 0.1382], ["Mo", 0.0416, 0.8504, 0.0673], ["Te", 0.7273, 0.5375, 0.007], ["Te", 0.7297, 0.5378, 0.1283], ["Mo", 0.0424, 0.3506, 0.0672], ["Te", 0.7253, 0.0331, 0.0056], ["Te", 0.7209, 0.0259, 0.1235], ["N", 0.7294, 0.6998, 0.3018], ["N", 0.2795, 0.0503, 0.6279], ["Al", 0.2389, 0.8749, 0.6148], ["Al", 0.8011, 0.5953, 0.417], ["Al", 0.1601, 0.145, 0.4205], ["Si", 0.934, 0.2522, 0.5349], ["Si", 0.0061, 0.7947, 0.6461], ["N", 0.2601, 0.3574, 0.2577], ["Al", 0.5945, 0.0247, 0.8393], ["N", 0.1373, 0.9888, 0.4025], ["Al", 0.503, 0.2227, 0.824], ["N", 0.4039, 0.6051, 0.2382], ["Si", 0.5161, 0.1547, 0.7251], ["N", 0.9869, 0.9322, 0.6484], ["Al", 0.4317, 0.4696, 0.2426], ["N", 0.5551, 0.8903, 0.6793], ["Si", 0.3918, 0.2073, 0.3274], ["Si", 0.6105, 0.558, 0.3179], ["N", 0.7454, 0.9491, 0.5783], ["N", 0.0636, 0.0215, 0.5414], ["N", 0.785, 0.3991, 0.7067], ["N", 0.4751, 0.5825, 0.3338], ["N", 0.8858, 0.6409, 0.6598], ["Al", 0.1347, 0.0654, 0.6058], ["Si", 0.2055, 0.714, 0.2915], ["N", 0.2316, 0.2495, 0.4721], ["N", 0.3309, 0.8772, 0.5595], ["N", 0.9619, 0.8218, 0.7574], ["N", 0.1893, 0.2304, 0.5899], ["Al", 0.3907, 0.8451, 0.6938], ["Si", 0.3671, 0.6288, 0.7529], ["N", 0.9312, 0.1932, 0.5948], ["Si", 0.5414, 0.1237, 0.3553], ["N", 0.6753, 0.131, 0.3294], ["Si", 0.5029, 0.6576, 0.3945], ["Si", 0.329, 0.4796, 0.6843], ["Al", 0.8123, 0.7136, 0.7965], ["N", 0.8003, 0.1612, 0.2247], ["Si", 0.4294, 0.1654, 0.6083], ["Al", 0.8919, 0.9708, 0.5251], ["N", 0.7118, 0.7385, 0.6546], ["N", 0.6209, 0.9461, 0.78], ["Al", 0.5972, 0.0274, 0.4427], ["Al", 0.9521, 0.0917, 0.329], ["N", 0.287, 0.7512, 0.6407], ["N", 0.3534, 0.3504, 0.6852], ["N", 0.072, 0.9911, 0.8365], ["N", 0.0924, 0.3588, 0.5383], ["Si", 0.7203, 0.7659, 0.4583], ["Al", 0.1198, 0.1977, 0.5235], ["Si", 0.0698, 0.7161, 0.3704], ["N", 0.9447, 0.729, 0.3912], ["Al", 0.6386, 0.9734, 0.3507], ["Al", 0.3523, 0.4107, 0.4776], ["N", 0.1283, 0.5643, 0.2681], ["Si", 0.8899, 0.5642, 0.8017], ["N", 0.5534, 0.2919, 0.7601], ["N", 0.2567, 0.4694, 0.6272], ["Si", 0.2063, 0.1099, 0.8036], ["Si", 0.3438, 0.4431, 0.3627], ["Al", 0.1775, 0.5737, 0.6321], ["N", 0.6326, 0.1879, 0.8418], ["N", 0.5374, 0.2342, 0.3124], ["N", 0.5, 0.3174, 0.447], ["N", 0.0316, 0.1188, 0.2667], ["N", 0.8629, 0.9125, 0.4565], ["Si", 0.8033, 0.6501, 0.5358], ["N", 0.9281, 0.3229, 0.4181], ["N", 0.9914, 0.6075, 0.749], ["Al", 0.6669, 0.2189, 0.5549], ["Si", 0.6729, 0.4369, 0.7362], ["N", 0.4445, 0.5041, 0.4211], ["N", 0.0196, 0.1464, 0.3974], ["N", 0.6568, 0.151, 0.7255], ["Al", 0.6585, 0.378, 0.2857], ["Al", 0.7973, 0.2052, 0.3818], ["N", 0.167, 0.8414, 0.7936], ["Si", 0.1869, 0.2014, 0.2695], ["Al", 0.9601, 0.8856, 0.3979], ["N", 0.6526, 0.501, 0.371], ["Si", 0.0353, 0.8707, 0.5387], ["N", 0.6336, 0.9202, 0.8803], ["N", 0.3896, 0.0044, 0.7274], ["N", 0.4258, 0.9172, 0.8353], ["N", 0.6232, 0.4825, 0.6833], ["Al", 0.0948, 0.2975, 0.6157], ["N", 0.5676, 0.9806, 0.5106], ["N", 0.7003, 0.1649, 0.6137], ["Si", 0.7351, 0.3353, 0.8604], ["N", 0.8264, 0.466, 0.4477], ["N", 0.3956, 0.7039, 0.4057], ["Si", 0.9341, 0.159, 0.7191], ["Al", 0.433, 0.1474, 0.4342], ["N", 0.2086, 0.4361, 0.3788], ["N", 0.0148, 0.5553, 0.3672], ["Al", 0.2063, 0.9035, 0.447], ["N", 0.5177, 0.2228, 0.6659], ["N", 0.4654, 0.6962, 0.8057], ["N", 0.4581, 0.4811, 0.5367], ["Si", 0.3325, 0.7503, 0.5789], ["N", 0.5643, 0.4563, 0.2685], ["N", 0.0788, 0.8074, 0.5897], ["N", 0.7479, 0.5505, 0.7782], ["Al", 0.6981, 0.2508, 0.6663], ["N", 0.1024, 0.5441, 0.4638], ["Al", 0.0425, 0.307, 0.3795], ["N", 0.3512, 0.7668, 0.3125], ["N", 0.18, 0.618, 0.5618], ["N", 0.7471, 0.6449, 0.4751], ["N", 0.3329, 0.7491, 0.749], ["Al", 0.2134, 0.9732, 0.3412], ["N", 0.6105, 0.183, 0.4205], ["Si", 0.4878, 0.3542, 0.6662], ["N", 0.4971, 0.9564, 0.3837], ["Al", 0.4693, 0.7171, 0.2903], ["N", 0.6235, 0.8474, 0.3124], ["N", 0.7473, 0.0466, 0.4127], ["N", 0.8471, 0.4107, 0.8174], ["Si", 0.5109, 0.4115, 0.4009], ["Al", 0.9731, 0.4867, 0.3034], ["Al", 0.2099, 0.2478, 0.727], ["Si", 0.7885, 0.0935, 0.6185], ["Si", 0.733, 0.8163, 0.3376], ["Si", 0.044, 0.8423, 0.8218], ["Si", 0.8256, 0.4426, 0.5148], ["N", 0.4922, 0.1315, 0.5606], ["Si", 0.4417, 0.8231, 0.7946], ["N", 0.8305, 0.3068, 0.5259], ["N", 0.6068, 0.7586, 0.5003], ["Al", 0.8003, 0.2992, 0.7618], ["Al", 0.8009, 0.2329, 0.2843], ["N", 0.3813, 0.3259, 0.3591], ["Si", 0.7274, 0.608, 0.6461], ["Al", 0.2348, 0.5029, 0.2455], ["Si", 0.5738, 0.4342, 0.5557], ["Si", 0.1637, 0.5074, 0.5161], ["N", 0.6603, 0.3691, 0.5263], ["N", 0.8715, 0.806, 0.5547], ["Si", 0.9293, 0.5345, 0.6924], ["N", 0.2521, 0.122, 0.2954], ["Al", 0.3349, 0.3789, 0.5929], ["Si", 0.885, 0.0639, 0.4373], ["Si", 0.3632, 0.8123, 0.377], ["N", 0.222, 0.7979, 0.4002], ["Al", 0.006, 0.9673, 0.7195], ["Si", 0.4321, 0.9981, 0.5247], ["N", 0.4641, 0.7394, 0.5673], ["Al", 0.2534, 0.0081, 0.6983], ["Si", 0.6585, 0.0055, 0.7182], ["N", 0.9418, 0.0517, 0.7546], ["Si", 0.0723, 0.7683, 0.7438], ["N", 0.6611, 0.7493, 0.3986], ["N", 0.7772, 0.8252, 0.8236], ["N", 0.1813, 0.0809, 0.7339], ["N", 0.8804, 0.9286, 0.3483], ["N", 0.2193, 0.2531, 0.7954], ["N", 0.3395, 0.1089, 0.8231], ["Al", 0.3271, 0.9603, 0.8015], ["Si", 0.6026, 0.8727, 0.5402], ["Al", 0.5778, 0.7541, 0.6723], ["Al", 0.0765, 0.6884, 0.5351], ["Al", 0.6556, 0.3322, 0.4527], ["N", 0.9235, 0.232, 0.3269], ["N", 0.9037, 0.5852, 0.5406], ["Al", 0.9209, 0.9687, 0.8113], ["N", 0.3771, 0.0881, 0.3685], ["Al", 0.8233, 0.8637, 0.6146], ["N", 0.6783, 0.3919, 0.9016], ["N", 0.1337, 0.7953, 0.3113], ["N", 0.4625, 0.3281, 0.6003], ["N", 0.037, 0.4863, 0.6721], ["N", 0.691, 0.5655, 0.583], ["N", 0.1337, 0.8353, 0.6863], ["Al", 0.6313, 0.8185, 0.8217], ["Si", 0.4635, 0.6309, 0.5235], ["N", 0.8132, 0.3922, 0.2825], ["N", 0.3623, 0.0136, 0.4733], ["N", 0.9299, 0.1301, 0.4978], ["N", 0.2325, 0.4797, 0.7345], ["N", 0.0793, 0.2614, 0.6881], ["Si", 0.9678, 0.4718, 0.4242], ["Si", 0.0722, 0.395, 0.7156], ["N", 0.4511, 0.619, 0.7019], ["N", 0.8011, 0.0662, 0.6825], ["N", 0.9379, 0.2883, 0.7474], ["Al", 0.2463, 0.5678, 0.4268], ["N", 0.3139, 0.5467, 0.4931], ["N", 0.9313, 0.6933, 0.8398], ["N", 0.0877, 0.8148, 0.4937], ["H", 0.7797, 0.0703, 0.2284], ["H", 0.9983, 0.1677, 0.2472], ["H", 0.8133, 0.7089, 0.2922], ["H", 0.7316, 0.1565, 0.2022], ["H", 0.5635, 0.8772, 0.9061], ["H", 0.7369, 0.4865, 0.9063], ["H", 0.2351, 0.3191, 0.8212], ["H", 0.7151, 0.9499, 0.8996]]}, "definitions": "The barrier for holes is the channel's valence edge less the insulator's, and that for electrons is the insulator's conduction edge less the channel's. By our own rule, the glass's valence edge passes over one filled level for every 20 anions, which in oxides usually puts it 0.2 to 0.7 eV under the highest, and with nitrogen can put it further. Its conduction edge passes over up to as many empty levels that are spread over fewer than ten atoms.", "notes_on_the_results": {"caveats": ["The barriers rest on the dipoles of the film's faces, which the potential and the assumed amount of hydrogen set, and the standard errors leave that out. The potential feels no long-range field, and nothing keeps a film unpolarised. So a stack's barriers are for the film's middle, between faces whose own can differ by up to 1 eV in the stacks that count. An insulator that is grown on a sheet may meet it quite differently, and its screening of the sheet's gap isn't included."]}, "run_times": ["r²SCAN and HSE06 on the channel in our DFT code, 2 runs (3 to 12 atoms): 17 to 235 s each on 16 vCPUs (AMD EPYC, Intel Xeon).", "melt, quench and vibrations of the glass with PET-MAD, 6 runs (130 atoms): 1,259 to 3,785 s each on 4 vCPUs (AMD EPYC, Intel Xeon).", "r²SCAN relaxation of the glass in our DFT code, 5 runs (130 atoms): 117 to 394 s each on 16 vCPUs (AMD EPYC, Intel Xeon).", "levels of the glass in our DFT code, once with HSE06 and twice with dielectric-dependent PBE0, 5 runs (130 atoms): 137 to 277 s each on 16 vCPUs (AMD EPYC, Intel Xeon).", "r²SCAN relaxation of the glass in our DFT code, with no result: 255 s on 16 vCPUs (Intel Xeon).", "melt and quench of the film with PET-MAD, 16 runs (197 atoms): 2,802 to 4,890 s each on 4 vCPUs (AMD EPYC).", "relaxation of the sheet on the film with PET-MAD and D3, 16 runs (233 atoms): 451 to 1,094 s each on 4 vCPUs (AMD EPYC).", "r²SCAN+rVV10 relaxation of the stack in our DFT code, 16 runs (233 atoms): 116 to 344 s each on 16 vCPUs (AMD EPYC, Intel Xeon)."]}